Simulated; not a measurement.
{"formula": "CaMg2In", "space_group": "F-43m", "property": "orbital make-up of the electronic states", "method": {"name": "r²SCAN, with Löwdin's projections of the states", "program": "our DFT code", "known_error": "In our tests on 61 crystals, our DFT code and VASP agreed within 0.05 eV on a centre and 1 point on a share nine times in ten, but another choice of orbitals often changes a share by 10 to 60% of itself, and typically moves a centre by 0.1 eV, or by 0.3 for an early metal's d and 0.7 for a metal's p."}, "notes": ["Our DFT code projects the states on free atoms' orbitals, made orthogonal by Löwdin's method, and our own script averages over energy, so counts and shares are approximate.", "A shell's centre is the mean energy of the middle 80% of its filled states, over all its element's atoms, and its marks are the means around their 10% and 90% points. Its count includes its share of the bonds, so a formally empty shell has one too.", "Energies are from the Fermi level, and states are counted down to −17 eV. A shell may have gaps between its marks, so its centre is a mean and needn't be a level. Weight in a distant band can pull a mark far out, and the centre too.", "Densities of states are of both spins, and are converged to about 5%, except beside narrow peaks and in dips. Those at the Fermi level are averaged over about 0.1 eV, so beside a steep edge they take in its tail.", "The empty d shell of Ca is projected on for the shares, and not for the counts.", "The d shell of Ca is wide enough to take in part of the neighbours' states, so its weight at the Fermi level can be too high.", "These states are calculated without spin–orbit coupling, which would split In 5p."], "caution": "Some of these results are doubtful; see the notes after them.", "structure": {"cell": {"a": 7.352}, "sites": [["Ca", "4a", 0, 0, 0], ["Mg", "4b", 0.5, 0.5, 0.5], ["Mg", "4c", 0.25, 0.25, 0.25], ["In", "4d", 0.75, 0.75, 0.75]], "relaxed_in": "r²SCAN", "starting_structure": "a calculated one from the Alexandria database"}, "values": {"filled_shells": {"In 5s": {"electrons_per_atom": 1.6, "centre_eV": -5.75, "lower_mark_eV": -7.0, "upper_mark_eV": -2.9}, "In 5p": {"electrons_per_atom": 3.7, "centre_eV": -2.12, "lower_mark_eV": -4.2, "upper_mark_eV": -0.8}}, "states_at_the_fermi_level_per_eV_per_atom": 0.3, "mean_states_per_eV_per_atom_in_ranges_from_the_fermi_level": {"−1.5 to 0 eV": 0.41, "−0.3 to 0 eV": 0.27, "0 to 0.3 eV": 0.42, "0 to 1.5 eV": 0.47}, "shares_at_the_fermi_level_percent": {"Ca 3d": 31, "In 5p": 25, "In 5s": 1, "the rest": 43}, "states_at_the_fermi_level_per_eV_per_atom_of_its_element": {"Ca 3d": 0.37, "In 5s": 0.013, "In 5p": 0.3}}, "ground_state": {"method": "r²SCAN", "program": "our DFT code", "energy_above_hull_meV_per_atom": 52, "magnetic_order": "none"}, "notes_on_the_results": {"notes": ["Within 1.5 eV of the Fermi level the density of states, per eV and atom and averaged over about 0.1 eV, is highest (0.68) at +1.45 eV. Within 1.5 eV of the Fermi level it is lowest (0.21) at +0.70 eV.", "The rest of the states lies in shells that aren't named, such as most elements' outer s, or in no orbital, as between the atoms. At the Fermi level it is so large that the named shells are a poor description. Most metals' empty p shells aren't projected on, so their neighbours' counts and shares take in part of that weight.", "The remaining notes are on the crystal's structure and ground state.", "Another structure of this formula, one from Alexandria in space group Pmmn, lies 22 meV per atom below the crystal."]}, "run_times": {"this_property": ["Our DFT code, r²SCAN single point with density of states, 2 runs (4 atoms, 9×9×9 k-mesh, 16×16×16 k-mesh for the density of states): 13 s each on 4 vCPUs (Intel Xeon).", "Of these, the runs added for the analysis of the shells (methods run: r²SCAN) used 52 vCPU-seconds.", "Of these, the runs added for the analysis of the Fermi level (methods run: r²SCAN) used 52 vCPU-seconds.", "A calculation may also rest on runs that weren't added for it."]}}